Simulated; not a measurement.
{"formula": "Sb2S3", "space_group": "P-1", "property": "point defect", "of": {"defect": "S vacancy", "site": ["S", "2i", 0.2777, 0.4308, 0.6141]}, "method": {"name": "DD-RSH-CAM supercell at one k-point, with the atoms held where r²SCAN+rVV10 left them after a search in PBEsol, and corrected for its size", "program": "VASP 6.6.1, with our DFT code for the band gap and the permittivities, and pydefect 0.10.1 for the correction", "known_error": "Seven anion vacancies' levels were 0.2 eV from measured ones on average."}, "notes": ["Only the nearest neighbours are listed, so longer bonds may be left out.", "The remaining notes are on the crystal's structure and ground state.", "The gap in r²SCAN+rVV10 is typically 20 to 30% too narrow, by our tests."], "caution": "Some of these results are doubtful; see the notes after them.", "structure": {"cell": {"a": 6.211, "b": 8.804, "c": 10.501, "alpha": 100.19, "beta": 97.85, "gamma": 89.09}, "sites": [["Sb", "2i", 0.0624, 0.1378, 0.1507], ["Sb", "2i", 0.1632, 0.8184, 0.3454], ["Sb", "2i", 0.42, 0.6965, 0.6632], ["Sb", "2i", 0.3882, 0.3664, 0.8343], ["S", "2i", 0.0593, 0.0904, 0.3766], ["S", "2i", 0.0383, 0.27, 0.8752], ["S", "2i", 0.2321, 0.394, 0.2366], ["S", "2i", 0.2777, 0.4308, 0.6141], ["S", "2i", 0.3106, 0.7678, 0.8841], ["S", "2i", 0.4879, 0.892, 0.2608]], "relaxed_in": "r²SCAN+rVV10", "starting_structure": "a guess, made by putting other elements into another crystal's structure, and relaxing or resizing it with learned potentials"}, "values": {"host_band_gap_eV": 2.73, "stable_charges": [2, 0, -2], "further_charges_may_be_stable": true, "transition_levels": [{"charges": "+2/0", "above_valence_band_eV": 0.62, "below_conduction_band_eV": 2.11}, {"charges": "0/-2", "above_valence_band_eV": 2.67, "below_conduction_band_eV": 0.06}]}, "ground_state": {"method": "r²SCAN+rVV10", "program": "our DFT code", "energy_above_hull_meV_per_atom": 39, "magnetic_order": "none"}, "notes_on_the_results": {"notes": ["From another starting structure this defect rearranged the whole cell, so a lower form exists, its energies are upper limits, and its levels may be wrong.", "Charges from +2 to −2 were calculated, in a supercell of 60 atoms whose images lie 10.9 Å apart. There, at one mean-value k-point, away from Γ, VASP relaxed 15 defect structures with PBEsol, and then, with r²SCAN+rVV10, the best at each charge that the defect held. A relaxation stops, often at its first step in the second functional, once it is predicted to gain under 4 meV more in the first or 8 meV in the second, and that gain is counted. One that runs out of steps may have up to 50 meV left. The size correction (after Kumagai and Oba) uses a static permittivity of 8.0 to 12.2 by axis. Of two sites it is on the one that is lowest at a charge of +2, by 0.46 eV in PBEsol. Its other charges were started only there, and on another site its levels may differ. Of the six sites that S has, only three were calculated.", "VASP then ran DD-RSH-CAM on five of the defect's structures and on the perfect cell, with the atoms held. Those are the states that were stable in r²SCAN or might become so, and the hybrid hasn't tested any other charge. The valence-band top is the perfect cell's highest level, moved by r²SCAN's step from its k-point to the true top, and the gap of 2.7 eV is DD-RSH-CAM's by our DFT code. These values leave out spin–orbit coupling, which narrows the ground state's gap by 0.03 eV. DD-RSH-CAM's share of exact exchange falls from 100% at short range to 14% at long range, which is the inverse of the crystal's electronic permittivity, and is half way between at 0.4 Å.", "As the Fermi level rises through the gap, the defect's charge goes from +2 to 0, then −2. (+2/0) lies 0.62 eV above the valence-band top and 2.11 eV below the conduction-band bottom. It takes more than one electron at once (negative U), and there the charge +1 lies 0.15 eV higher. (0/−2) lies 2.67 eV above the valence-band top and 0.06 eV below the conduction-band bottom. It takes more than one electron at once, but there the charge −1 lies 0.07 eV higher, so near that a negative U isn't shown.", "Counting from the valence-band top, the study from r²SCAN+rVV10's energies, in HSE06's gap of 2.4 eV, has (+2/0) at 0.51 eV; (0/−1) at 2.25 eV; (−1/−2) at 2.28 eV. That puts (+2/0) 1.93 eV, (0/−1) 0.19 eV and (−1/−2) 0.16 eV below HSE06's conduction-band bottom.", "At a charge of +2, one Sb atom nearby moves 1.1 Å away from the site, and then has 3 S at 2.43 to 2.66 Å, while one other Sb atom moves 1.0 Å away from the site. At a charge of 0, one Sb atom nearby moves 1.2 Å towards the site, and then has 2 S at 2.45 to 2.50 Å and 1 Sb at 2.93 Å. At a charge of −2, its 2 nearest Sb (at first 2.47 Å away) move about 0.55 Å inwards.", "At a charge of +1, DD-RSH-CAM leaves a force of 0.9 eV/Å, net of any in the perfect cell, on an atom of a localised state that misses being stable by 0.15 eV, so that state might gain up to some tenths of an eV by relaxing.", "It didn't settle on every site, so a lower one may have been missed. That near the conduction-band bottom, and at so high a charge, (0/−2) may not lie in the gap at all, given the error of the correction for the cell's size.", "The remaining notes are on the crystal's structure and ground state.", "The crystal lies 39 meV per atom above another structure of this formula, one from the Materials Project in space group Pnma, whose strongest bonds, judged by their lengths, form chains."]}, "run_times": {"this_property": ["Our DFT code, r²SCAN DFPT permittivity and Born charges with their ground state (20 atoms, 36 k-points, further k-points of its own for the field's response): 57 s on 16 vCPUs (AMD EPYC).", "Our DFT code, RPA@r²SCAN dielectric matrix at one q-point with its ground state (20 atoms, 2 k-points, 2,336 empty bands, 100 eV screening cutoff): 2.2 min on 16 vCPUs (AMD EPYC).", "Our DFT code, DD-RSH-CAM single point (20 atoms, 24 k-points): 3.8 min on 32 vCPUs (AMD EPYC).", "Our DFT code, DD-RSH-CAM's screened stand-in single point with band energies (20 atoms, 24 k-points, bands at 4 k-points): 5.1 min on 32 vCPUs (AMD EPYC).", "Our DFT code, r²SCAN single point (20 atoms, 24 k-points): 18 s on 4 vCPUs (AMD EPYC).", "Our DFT code, r²SCAN single point (20 atoms, 72 k-points): 14 s on 16 vCPUs (AMD EPYC).", "Our DFT code, r²SCAN single point with band energies, 3 runs (20 atoms, 24 k-points): from 9 s (bands at 15 k-points) to 14 s (bands at 45 k-points) on 16 vCPUs (AMD EPYC), summing to 36 s.", "Our DFT code, HSE06 single point with band energies (20 atoms, 24 k-points, bands at 4 k-points): 4.2 min on 32 vCPUs (AMD EPYC).", "Our DFT code, r²SCAN single point with band energies (20 atoms, 40 k-points, bands at 4 k-points): 11 s on 16 vCPUs (AMD EPYC).", "Our DFT code, r²SCAN DFPT Γ-point phonons, permittivity and Born charges with their ground state (20 atoms, 36 k-points, further k-points of its own for the field's response): 2.2 min on 16 vCPUs (AMD EPYC).", "pydefect, finite-size charge corrections, 20 runs: 1 to 4 s each on 4 vCPUs (AMD EPYC), summing to 58 s.", "Its runs, timed or not, include those on the perfect crystal, and the semilocal search for the defect's structures."]}}